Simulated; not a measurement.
{"formula": "K3P11", "space_group": "Pbcn", "property": "relaxed structure and formation energy", "method": {"name": "r²SCAN+rVV10", "program": "dft"}, "notes": ["A learned potential took the relaxation's first steps, and DFT finished it. No distortion of lower symmetry was looked for, except any that an order of spins or orbitals brings, so the crystal may be unstable against one.", "The hull is built from a list of measured and predicted phases of these elements, in the same method. Most of those were relaxed by a learned potential and then loosely by DFT, which in a few left the potential's cell as it was.", "A label such as K1 counts that element's sites, in the structure's order.", "The formation energy is relative to bcc K and black P (measured enthalpies usually start from red P or else from white P, which lies higher).", "Our list of phases has no other structure of this formula, so none was compared.", "The gap in r²SCAN+rVV10 is typically 20 to 30% too narrow, by our tests."], "values": {"formation_energy_eV_per_atom": -0.373, "energy_above_hull_meV_per_atom": 0, "cohesive_energy_eV_per_atom": 3.36, "band_gap_eV": 1.99, "gap_is_direct": false, "least_direct_gap_eV": 2.03, "density_g_per_cm3": 2.05, "volume_Å3_per_atom": 26.53, "magnetic_order": "none", "dimensions_of_bonding": 3, "is_polar": false, "nearest_neighbours_Å": {"P–P": 2.16, "K–P": 3.26}, "neighbours": {"K1": "7 P at 3.26 to 3.39 Å [2 more P at 3.95 Å]", "K2": "9 P at 3.27 to 3.89 Å [2 more P at 4.03 to 4.08 Å]", "P1 and P2": "2 P at 2.16 to 2.17 Å (95 to 97° apart) and 3 K at 3.26 to 3.32 Å", "P3": "3 P (1 at 2.17, 1 at 2.22 and 1 at 2.25 Å) and 1 K at 3.45 Å", "P4 and P5": "3 P at 2.16 to 2.26 Å and 2 K at 3.34 to 3.45 Å", "P6": "3 P (2 at 2.25 and 1 at 2.26 Å) and 2 K at 3.39 and 3.80 Å"}, "lowest_mixture_of_other_formulas": [{"formula": "KP5", "space_group": "Pmc2_1", "share_of_atoms": 0.643, "formation_energy_eV_per_atom": -0.302, "structure_is_by_analogy": true}, {"formula": "K3P7", "space_group": "P4_1", "share_of_atoms": 0.357, "formation_energy_eV_per_atom": -0.492, "structure_is_by_analogy": true}], "energy_above_that_mixture_meV_per_atom": -4}, "measured": ["Measured: volume 26.83 Å³/atom (diffraction)."], "structure": {"cell": {"a": 10.408, "b": 13.93, "c": 10.249}, "sites": [["K", "4c", 0, 0.2047, 0.25], ["K", "8d", 0.2298, 0.4877, 0.0791], ["P", "4c", 0, 0.9705, 0.25], ["P", "8d", 0.0174, 0.3491, 0.5004], ["P", "8d", 0.0802, 0.1326, 0.8865], ["P", "8d", 0.0822, 0.3783, 0.8187], ["P", "8d", 0.0965, 0.2132, 0.5627], ["P", "8d", 0.1825, 0.2409, 0.7606]], "relaxed_in": "r²SCAN+rVV10", "before_relaxation": {"source": "a calculated one from the Materials Project", "space_group": "Pbcn", "cell": {"a": 10.611, "b": 13.805, "c": 10.623}, "sites": [["K", "4c", 0, 0.2163, 0.25], ["K", "8d", 0.2325, 0.491, 0.0727], ["P", "4c", 0, 0.9747, 0.25], ["P", "8d", 0.01, 0.3475, 0.5099], ["P", "8d", 0.0817, 0.1293, 0.8785], ["P", "8d", 0.0824, 0.3773, 0.8135], ["P", "8d", 0.0887, 0.2106, 0.5664], ["P", "8d", 0.1782, 0.2386, 0.7551]]}}, "notes_on_the_results": {"notes": ["The relaxed crystal is itself among the listed phases, one from the Materials Project, and the Materials Project or the COD lists a sample in its space group.", "No moments survive from a start with parallel spins.", "The band gap is indirect, from a point near k = (0, 0, 0.39) to Γ. At their nearest, the two edges' k-points lie 0.24 Å⁻¹ apart. The least direct gap lies at Γ. Here k is in the reciprocal axes of the conventional cell."], "on_the_method": {"known_error": "On compounds with a large volume per atom in our tests, it missed measured formation enthalpies by 0.06 eV per atom and volumes by 1.7% on average. Its competing phases and elements may have used any of our builds. Put on one zero, their energies agreed within 0.13 meV per atom in nine of ten, but about one magnetic run in fifty ended in another state."}}, "run_times": {"relaxation_and_ground_state": ["The learned potential PET-MAD, first guess at the structure, which DFT may not use (56 atoms): 13 s on 4 vCPUs (AMD EPYC).", "r²SCAN+rVV10 single point, 2 runs (56 atoms): 19 s (36 k-points) and 21 s (8 k-points, spin-polarised) on 16 vCPUs (AMD EPYC).", "r²SCAN+rVV10 relaxation (56 atoms, 8 k-points, 7 steps): 26 s on 16 vCPUs (AMD EPYC).", "r²SCAN+rVV10 single point with band energies, 3 runs (56 atoms, 8 k-points): from 13 s (bands at 7 k-points) to 40 s (bands at 33 k-points) on 16 vCPUs (AMD EPYC), summing to 76 s.", "Together these used 39 vCPU-minutes."]}}